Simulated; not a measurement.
{"series": "The hops that limit the travel of guests between the sites in zinc-blende InP, at the charge +4", "what_changes": "the guest", "about": "These values are gathered from the members' own records, and the series may have further members that aren't given here. A pair of members is compared in the methods that have both. The methods disagree on it if two put it in opposite orders, each by more than any stated margin, and it's otherwise too close to tell if one is within that margin. Signs are counted likewise. A percentage is null where the mean size is within the margin. Agreement between methods doesn't show that they're right.", "quantities": [{"quantity": "the migration volume, in Å³", "methods_and_checks": ["Plane-wave PAW DFT, from supercells' stresses, with each method on its own lattice. This kind missed its check against measurements. The main methods missed five measured migration volumes, all small, by 93% of their mean size on average. Only one was in a host with a gap, germanium, where r²SCAN has the right sign but over twice the size. No saddle's anisotropy was checked. A migration volume can depend on the supercell's size, mostly in oxides and Ge. In r²SCAN a larger supercell changed 13 of 77 migration volumes by over 10% and 0.5 Å³, with a median of 19% among those. Ten of them were among the 32 in oxides, and two among the five in Ge."], "members": [{"member": "an interstitial Hf", "r²SCAN": 2.2, "HSE06": 2.1, "PBEsol": 2.1}, {"member": "an interstitial Ta", "r²SCAN": 5.3, "HSE06": 4.7, "PBEsol": 5.5}, {"member": "an interstitial Ti", "r²SCAN": 3.7, "HSE06": 3.8, "PBEsol": 3.8}, {"member": "an interstitial Zr", "r²SCAN": 2.0, "HSE06": 2.0, "PBEsol": 2.0}], "agreement": {"margin": 0.7, "all methods": {"on_each_member's_sign": {"agree": 4, "disagree": 0}, "on_each_pair's_order": {"agree": 5, "disagree": 0, "too_close_to_tell": 1}}, "HSE06 against r²SCAN": {"on_each_member's_sign": {"agree": 4, "disagree": 0}, "on_each_pair's_order": {"agree": 5, "disagree": 0, "too_close_to_tell": 1}, "mean_difference": -0.15, "mean_absolute_difference_as_percent_of_the_mean_size": 6.1, "mean_absolute_difference_in_changes_between_members_as_percent_of_their_mean_size": 19.3}, "PBEsol against r²SCAN": {"on_each_member's_sign": {"agree": 4, "disagree": 0}, "on_each_pair's_order": {"agree": 5, "disagree": 0, "too_close_to_tell": 1}, "mean_difference": 0.05, "mean_absolute_difference_as_percent_of_the_mean_size": 3.0, "mean_absolute_difference_in_changes_between_members_as_percent_of_their_mean_size": 8.8}}}]}